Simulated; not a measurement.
{"formula": "BaGa4Al3", "space_group": "P4/mmm", "property": "plasma frequency and Fermi velocity", "method": {"name": "r²SCAN", "program": "The DFT code and BoltzTraP2 26.3.1", "known_error": "In our tests on 28 metals, its plasma frequencies missed the measured ones by 13% in the median and were mostly too high, most of all in the magnets Fe and FeSn, at 1.7 and 2.6 times the measured."}, "notes": ["BoltzTraP2 interpolated the bands from 1920 irreducible k-points. The sums over the Fermi surface are at 300 K, without spin–orbit coupling. The plasma frequency is Drude's, unscreened. All electrons are taken to have one mean free path λ, which isn't calculated. Correlations that make electrons heavier are left out."], "values": {"plasma_frequency_eV": 5.71, "rms_fermi_velocity_1e5_m_per_s": 10.7, "resistivity_times_mean_free_path_1e-16_ohm_m2": 17.5, "lowest_plasma_frequency_eV": 2.52, "highest_plasma_frequency_eV": 6.76, "resistivity_times_mean_free_path_along_best_axis_1e-16_ohm_m2": 12.9, "resistivity_times_mean_free_path_along_worst_axis_1e-16_ohm_m2": 59.5}, "structure": {"cell": {"a": 4.712, "c": 7.77}, "sites": [["Ba", "1a", 0, 0, 0], ["Ga", "4i", 0, 0.5, 0.3315], ["Al", "1b", 0, 0, 0.5], ["Al", "2h", 0.5, 0.5, 0.1719]], "relaxed_in": "r²SCAN", "starting_structure": "a calculated one from the Alexandria database"}, "ground_state": {"method": "r²SCAN", "program": "dft", "energy_above_hull_meV_per_atom": 68, "magnetic_order": "none"}, "notes_on_the_results": {"notes": ["The plasma frequency is 6.76 eV in the ab plane and 2.52 along c, with a root mean square of 5.71. On their own k-mesh, these sums have 0.24 states per eV and atom at the Fermi level.", "The resistivity times λ is 12.9 × 10⁻¹⁶ Ω m² in the ab plane and 59.5 along c, with a harmonic mean of 17.5."]}, "run_times": {"this_property": ["r²SCAN single point with band energies, 2 runs (8 atoms, 294 k-points): 18 s (bands at 50 k-points) and 18 s (bands at 126 k-points) on 4 vCPUs (AMD EPYC).", "r²SCAN single point with band energies, 7 runs (8 atoms, 294 k-points): from 8 s (bands at 320 k-points) to 22 s (bands at 1,920 k-points) on 16 vCPUs, summing to 86 s.", "BoltzTraP2, band interpolation and Boltzmann transport, 5 runs (8 atoms): from 10 s (5 bands, 50 irreducible k-points) to 34 s (6 bands, 1,920 irreducible k-points) on 4 vCPUs (AMD EPYC), summing to 91 s.", "Together these used 31 vCPU-minutes."]}}